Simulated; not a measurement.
{"fragment": "cyclo[CCHCH2CHCHCHCHCH]", "formula": "C8H8", "face": "θ-CuAl₂(101)", "about": "Part of a network of reactions for the thermal atomic layer deposition of CuAl2 on itself. The slab was cut from the crystal at rev-vdW-DF2's lattice (a = 6.044, c = 4.870 Å), and is 6.3 Å thick, with its lowest 42% of atoms held and Al and Cu outermost. In rev-vdW-DF2 its surface energy is 20% above that of the lowest face that was tried, (001), at chemical potentials midway between those of the film's equilibria with its two neighbouring solids. In rev-vdW-DF2's tests of this slab with Cl, CO and an adatom, a finer k-mesh than the energies' moved an energy of adsorption by up to 0.03 eV (2.5%), a wider cell (where the site was the same) by 0.01 eV (1.1%), and more held layers by 0.11 eV (10.4%), where the percentages are of those energies' mean size. By rev-vdW-DF2's static energies this ending would take up more Al even at the film's Al-poor limit, so a lone fragment here binds to a face that would probably be partly covered. The film is taken to be this form of the crystal, though it may grow in another, or be amorphous.", "method": "Plane-wave PAW DFT. rev-vdW-DF2 made the structures and vibrations, from starts that learned potentials proposed, and r²SCAN+rVV10, optB88-vdW and RPBE are single points on those structures. optB88-vdW is close kin to rev-vdW-DF2, so their agreement shows little, and RPBE has no dispersion, so it binds large fragments too weakly. A star marks what is adsorbed. Each fragment is alone in its cell on a clean face, where a film that grows is crowded and rough. Energies are electronic, with no zero-point energy unless they say so. The slab is Al48Cu24, with its lowest 30 atoms held, in a cell of 1.41 nm² by 22.5 Å, with a dipole correction. Its k-mesh is 2×2 shifted for structures and 3×3 shifted for energies, which are extrapolated from a Gaussian smearing of 0.2 eV. Each energy had a search for lower electronic states. rev-vdW-DF2's also tested for a magnet, and the other methods have spin only where it found one. Free molecules and solids were relaxed in rev-vdW-DF2 too, in cells and meshes of their own, and each method has one cutoff for them and the slab. Atoms count as bonded within 1.22 times the sum of their covalent radii plus 0.1 Å, and hollows of different stacking aren't told apart. Wavenumbers are with the slab held still, so by the reduced mass the stretch of a bond to one of its atoms is too low, by up to about half where that atom is much the lighter.", "search": "The learned potential PET-MAD relaxed 112 starts, which were made by docking it at random sites. It then tried 96 changes to the lowest. Another learned potential relaxed 144 more starts. DFT relaxed 5 of the proposed structures.", "known_errors": ["Against 9 binding energies of H, O and small molecules on Ru, Rh and Ir, derived from measurements, the mean absolute error was 0.33 eV (29% of the mean size) in rev-vdW-DF2, 0.49 (43%) in r²SCAN+rVV10, 0.33 (29%) in optB88-vdW and 0.29 (25%) in RPBE. In rev-vdW-DF2, all of them were too strong. RPBE's error is mostly that of NH₃ and two alkanes, which it binds too weakly or not at all. In rev-vdW-DF2, 7 differences between them of over 0.2 eV (0.61 on average) were 25% off, and 100% had the right sign. So rev-vdW-DF2 missed our pass mark (0.2 eV and 25%, with differences under 50% off and 85% right in sign). Trends between faces are barely tested. No measured case had a halogen, a precursor or a large ligand, or was on Mo or a compound.", "A random 75 early fragments were searched again, about three times as hard and from another seed. In rev-vdW-DF2 that found a state over 0.1 eV lower (3% of a mean formation energy) in 6 of them, by at most 0.8 eV. The larger ones among them had had about 50 to 65 starts on PET-MAD, where later ones have 112."], "first_starts_that_became_something_else_on_PET-MAD": {"[CH]1[CH][CH][CH]2[CH2][CH][C]2[CH]1*": 4, "[CH]1[CH][C]2[CH][CH2][CH][CH]2[CH]1*": 2, "[C]1[CH][CH2][CH]2[CH][CH][CH][CH]12*": 1, "[C]1[CH][CH]2[CH][CH][CH][CH2][CH]12*": 1, "others": 2}, "formation_energy_eV": {"reaction": "8 CH4(g) → cyclo[CCHCH2CHCHCHCHCH]* + 12 H2(g)", "rev-vdW-DF2": 8.93, "r²SCAN+rVV10": 9.87, "optB88-vdW": 8.81, "RPBE": 11.32, "range": "2.51 eV, 26% of their mean size (1.06 eV without RPBE)", "signs": "agree"}, "in_rev-vdW-DF2": {"bonded": "C to 1 Al and 1 Cu; C to 1 Al (×2); C to 1 Cu", "bonds_to_the_slab_Å": {"C1–Al(s)": [2.02], "C1–Cu(s)": [2.15], "C2–Al(s)": [2.55], "C10–Al(s)": [2.1], "C15–Cu(s)": [2.15]}, "own_bonds_Å": {"C1–C2": 1.46, "C2–C4": 1.4, "C4–C6": 1.43, "C6–C8": 1.38, "C8–C10": 1.45, "C10–C12": 1.54, "C1–C15": 1.4, "C12–C15": 1.51}, "bader_charge_e": -1.52, "bader_charges_e": {"C1": -0.7, "C2": -0.21, "C4": -0.07, "C6": -0.04, "C8": -0.05, "C10": -0.49, "C12": 0.04, "C15": -0.12}, "work_function_eV": {"clean": 4.6, "with_it": 4.24}, "d_band_centre_of_the_bonded_atoms_when_clean_eV": -3.3, "largest_move_of_a_slab_atom_Å": 0.2, "poses_and_their_eV_above_it_on_the_structures_mesh": [["C to 1 Al and 1 Cu; C to 1 Al (×2); C to 1 Cu", 0.0], ["C to 1 Al and 1 Cu; C to 1 Al; C to 1 Cu", 0.04], ["C to 1 Al and 1 Cu; C to 1 Al; C to 1 Cu", 0.23], ["C to 1 Al and 1 Cu; C to 1 Al; C to 1 Cu", 0.26]], "structure_Å": "C1 0.00 0.00 1.34; C2 1.22 0.72 1.70; H3 1.09 1.81 1.62; C4 2.46 0.40 2.27; H5 3.02 1.31 2.52; C6 3.26 -0.77 2.47; H7 4.28 -0.52 2.75; C8 3.03 -2.12 2.31; H9 3.93 -2.74 2.41; C10 1.82 -2.85 2.05; H11 1.94 -3.90 2.37; C12 0.47 -2.29 2.52; H13 0.64 -1.80 3.49; H14 -0.19 -3.15 2.71; C15 -0.32 -1.33 1.65; H16 -1.37 -1.61 1.52; Cu(s) 0.30 -1.22 -0.41; Al(s) -1.15 1.00 0.02; Al(s) 2.35 0.53 -0.58; Al(s) 1.92 -3.07 -0.04"}, "run_times": ["a search for a fragment's poses with the learned potential PET-MAD (88 atoms): 714 s on 16 vCPUs (AMD EPYC).", "relaxations with a learned potential, and not DFT (88 atoms): 16 s on one shared H100.", "rev-vdW-DF2 relaxation of a slab, 6 runs (72 to 88 atoms): 53 to 651 s each on 16 vCPUs (AMD EPYC, Intel Xeon).", "rev-vdW-DF2 single point on a slab, with a search for lower electronic states, 4 runs (72 to 88 atoms): 18 to 803 s each on 16 vCPUs (AMD EPYC, Intel Xeon).", "r²SCAN+rVV10 single point on a slab, with a search for lower electronic states, 2 runs (72 to 88 atoms): 152 to 168 s each on 16 vCPUs (AMD EPYC, Intel Xeon).", "optB88-vdW single point on a slab, with a search for lower electronic states, 2 runs (72 to 88 atoms): 28 to 44 s each on 16 vCPUs (AMD EPYC).", "RPBE single point on a slab, with a search for lower electronic states, 2 runs (72 to 88 atoms): 21 to 35 s each on 16 vCPUs (AMD EPYC).", "rev-vdW-DF2 force constants of an adsorbate by finite differences in the DFT code, 3 runs (88 atoms): 464 to 539 s each on 16 vCPUs (AMD EPYC, Intel Xeon)."]}